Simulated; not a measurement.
{"formula": "BaV6O11", "space_group": "Cmcm", "property": "core-level shift in X-ray photoemission", "of": {"line": "V 2p", "reference": "vanadium, in space group 229"}, "method": {"name": "r²SCAN without a U or spin–orbit coupling, with a core electron lifted to the Fermi level on one atom in a supercell of 108 atoms, and the valence electrons relaxed (ΔSCF). Our own script subtracts the reference crystal's result", "program": "VASP 6.6.1", "known_error": "Our only tests on magnets were ten lines of Fe, Co, Ni, NiO, Co₃Sn₂S₂, CuBi₂O₄ and VN (to which r²SCAN gives moments), of which divalent Cu's lay 1.5 eV below the measured one, and the others from 0.7 below to 0.4 above, while in ionic oxides without moments most lines were about 1 eV too high."}, "notes": ["The sites of V are numbered as the structure lists them, and a value without a site is the mean over its atoms.", "A positive shift is a higher binding energy than the reference's. The initial-state part is from the level's depth in the ground state, and the screening part is positive where the hole is screened less well than in the reference. Satellites, vibrations and surfaces are left out.", "The level's depth is from the crystal's own cell, and the screening part from two runs of the supercell with the same settings, with the hole and without. There the hole's atom is a species of its own, and the others may have softer PAW files.", "The reference was calculated at its measured structure.", "The remaining notes are on the crystal's structure and ground state.", "In our tests on oxides, the gap in r²SCAN with a U missed measured ones by 0.5 eV on average, and was about as often too wide as too narrow.", "r²SCAN+U can choose the wrong magnetic order, or give one to a crystal that really has none.", "With a U, an order of the d orbitals can distort a crystal far more than it really does."], "caution": "Some of these results are doubtful; see the notes after them.", "values": {"binding_energy_from_the_fermi_level_eV": 512.56, "binding_energy_shift_eV": 0.46, "initial_state_part_eV": 1.09, "screening_part_eV": -0.63, "binding_energy_from_the_fermi_level_by_site_eV": {"V1": 512.41, "V2": 512.82, "V3": 512.72, "V4": 512.36}, "binding_energy_shift_by_site_eV": {"V1": 0.31, "V2": 0.72, "V3": 0.62, "V4": 0.26}, "initial_state_part_by_site_eV": {"V1": 1.14, "V2": 0.37, "V3": 1.61, "V4": 0.91}, "screening_part_by_site_eV": {"V1": -0.82, "V2": 0.36, "V3": -0.99, "V4": -0.65}, "counted_from": "the Fermi level", "reference_counted_from": "the Fermi level"}, "structure": {"cell": {"a": 5.801, "b": 10.159, "c": 13.315}, "sites": [["Ba", "4c", 0, 0.1692, 0.25], ["V", "4a", 0, 0, 0], ["V", "4c", 0, 0.834, 0.25], ["V", "8d", 0.25, 0.25, 0], ["V", "8f", 0, 0.4965, 0.6469], ["O", "4c", 0, 0.6529, 0.25], ["O", "8f", 0, 0.1716, 0.5847], ["O", "8f", 0, 0.3262, 0.0765], ["O", "8g", 0.2212, 0.4279, 0.25], ["O", "16h", 0.2429, 0.0885, 0.0783]], "relaxed_in": "r²SCAN+U (U = 1 eV on V)", "starting_structure": "a calculated one from the Materials Project"}, "ground_state": {"method": "r²SCAN+U", "program": "our DFT code", "energy_above_hull_meV_per_atom": 10, "magnetic_order": "ferromagnetic"}, "notes_on_the_results": {"notes": ["The spins were started in the crystal's ferromagnetic order, but without its U. The reference, vanadium, is calculated with no moments allowed, so any shift includes what the moments themselves do. The calculated moment on V, if it is real, would split the line into a multiplet. That is left out, since the level is averaged over both spins, so a spectrum's tallest peak may lie elsewhere. The hole changes its atom's valence moment from 1.4 to 2.5 μB at V1, from 1.4 to 2.4 μB at V2, from 1.1 to 2.4 μB at V3 and from 1.4 to 2.5 μB at V4. A real line then has satellites, and this is the energy of its best screened part.", "A magnetic oxide or halide that has no gap here may be a false metal, whose orbitals can rearrange throughout the supercell once the hole lowers the symmetry, and so make the hole too cheap. A cell of 36 atoms gives the same cost within 0.1 eV, which shows no sign of such a rearrangement. It doesn't tell whether the real crystal has a gap.", "Its ground state has a gap, but any that it has in VASP's r²SCAN is too narrow to be told from none on this mesh, so it is treated as a metal.", "The remaining notes are on the crystal's structure and ground state.", "The crystal's relaxation began in space group P6_3/mmc with 36 atoms in the primitive cell, and didn't keep that symmetry."]}, "run_times": {"this_property": ["VASP, r²SCAN ground state with its core levels, 2 runs: 14 s (1 atom, 25×25×25 k-mesh) and 28 min (36 atoms, 147 k-points, spin-polarised) on 16 vCPUs.", "VASP, r²SCAN ΔSCF core-level binding energy from a ground state and a core-hole run, 9 runs: from 2.9 min (27 atoms, 4×4×4 k-mesh) to 3.3 h (108 atoms, 3×3×3 k-mesh, spin-polarised) on 16 vCPUs (AMD EPYC), summing to 16 h.", "Together these used 267 vCPU-hours.", "Its runs, timed or not, include those on its reference."]}}